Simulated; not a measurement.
{"material": "A free film of monoclinic (P2₁/c) Hf0.5Zr0.5O2 with (010) faces, 5 layers of cations thick, at its crystal's own lattice, bare", "series": ["A free film of Hf0.5Zr0.5O2 with faces that come from the fluorite cube's {100}, 5 layers of cations thick, at its crystal's own lattice, bare. What changes is the phase and its face.", "A free film of monoclinic (P2₁/c) Hf0.5Zr0.5O2 with (010) faces, at its crystal's own lattice, bare. What changes is the thickness.", "A free film of a compound in the phase monoclinic (P2₁/c) with (010) faces, 5 layers of cations thick, at its crystal's own lattice, bare. What changes is the compound."], "method": "Plane-wave PAW DFT in VASP 6.6.1, with static nuclei and a 600 eV cutoff, on a neutral periodic film of Zr5Hf5O20 with 14 Å of vacuum and a dipole correction. It was cut from the crystal's r²SCAN+rVV10 structure (indexed on a cell of 5.107, 5.209 and 5.268 Å at 90.0°, 99.2° and 90.0°), with a face of 5.107 × 5.268 Å at 80.8°. Hf and Zr fill alternate planes, which cross the film. Energies are on a 2×2 k-mesh that is shifted off Γ. Levels are on a 2×2 one with Γ, which can miss a band's edge, and so are HSE06's energies, as differences from r²SCAN+rVV10's. One-shot HSE06 is HSE06's energy and levels on r²SCAN+rVV10's orbitals, without self-consistency. There is no vibrational energy, substrate or electrode. The learned potential PET-MAD, with an electrostatic term of ours, relaxed 358 arrangements of a face on 1 cut between the layers of cations, with the inside held, and then 28 whole films. It also relaxed 19 starts made from the forms that like films take at another thickness or strain, in a smaller cell or in a like compound, or from its own with Hf and Zr exchanged. With steps from PET-MAD, r²SCAN+rVV10 relaxed 7 structures, and this is the lowest that keeps the phase. The others ended +0.00, +0.00, +0.00, +0.00, +1.20 and +1.21 eV from it. One that only DFT keeps may have little or no barrier against leaving its phase. No larger cell was searched, and no other phase unless this film or a like one fell into it. Every atom was free, with no symmetry. The other functionals' values are single points on that structure and on its crystal's. By our own marks, a film keeps its phase if at most a twentieth of its middle layers' bonds break, as few are new, and as vectors they lie within 0.42 Å of the crystal's on average. A bond that moves by over 1.2 Å counts as broken.", "known_errors": ["r²SCAN+rVV10's bare surface energies, as means over Wulff shapes, against 17 measured on oxides, nearly all by calorimetry on powders: 28% off on average (our mark is 25%), and 7 are too large in size; the changes between them are 79% off (mark 50%), and 37 of 49 go the right way. This missed our marks. The measurements disagree too: monoclinic ZrO2 has 3.45 J/m² by its heat of solution (Radha et al., 2009), and 1.93 by that of adsorbing water (Drazin and Castro, 2015).", "r²SCAN+rVV10's shifts of the outer atoms, against 18 from diffraction on TiO2, Al2O3, MgO and ZnO: 64% off on average (our mark is 40%), and 12 are too large in size; 16 of 18 have the right sign. This missed our marks.", "The crystals' ionisation energies in HSE06, one-shot or self-consistent, against 9 from photoemission on oxides and GaN: 7% off on average (our mark is 10%), and 3 are too large in size; the changes between them are 71% off (mark 50%), and 24 of 27 go the right way. This missed our marks.", "A search with twice the effort, from another seed, found a lower form, by over 0.02 J/m², in 0 of 40 bare films that keep their phase. The largest gain was 0.00 J/m², or 0% of their mean surface energy.", "The records give the forms so found, but a film with no such start may have missed as much.", "In PBEsol, Quantum ESPRESSO's energies for each area differ from VASP's by 1.1% on average, in 82 of our bare films.", "On average over the 306 of our bare Hf0.5Zr0.5O2 films that had both, one-shot HSE06 differs from self-consistent HSE06 by 0.2% in the energy for each area, +0.05 eV (+0.6%) in the ionisation energy and +0.13 eV (+2.4%) in the gap."], "thickness_at_the_crystal's_density_nm": 1.3, "r²SCAN+rVV10_phase": "Of the 28 bonds that its middle has as cut, it has broken 2, and it has made 0 new. As vectors they lie 0.42 Å from the crystal's. The coordination there is 6.6. That fails our marks, as its faces' rearrangement reaches its middle. But we count it as keeping its phase, since each half lies within 0.2 Å of a face of our film of 6 layers, which passes them, and their surface energies agree within 0.05 J/m² in r²SCAN+rVV10.", "energies": {"about": "The film's energy over that of its crystal, for the area of its two faces, so it's their mean.", "surface_energy_J_per_m2": {"r²SCAN+rVV10": 1.692, "r²SCAN": 1.474, "PBEsol": 1.402, "LDA": 1.646, "one-shot HSE06": 1.369, "HSE06": 1.368, "spread_as_percent_of_the_main_value": 19}, "the_compound's_usual_phase": "monoclinic (P2₁/c)", "the_film's_energy_over_that_phase's_crystal_meV_per_cation": {"r²SCAN+rVV10": 561.1, "r²SCAN": 488.8, "PBEsol": 465.0, "LDA": 545.7, "one-shot HSE06": 453.8, "HSE06": 453.7}}, "r²SCAN+rVV10_stress": {"about": "The film's stress beyond its crystal's, as the mean of its two faces. It's positive where a face would shrink, and x is along the cell's first axis.", "surface_stress_N_per_m": {"xx": 0.31, "yy": 4.89, "xy": 0.26}}, "levels_eV": {"the_top's_vacuum_over_the_bottom's": {"r²SCAN+rVV10": -0.01, "r²SCAN": -0.01, "PBEsol": -0.01, "LDA": -0.02, "HSE06": -0.01}, "about_the_edges": "Against the vacuum beside each face. The film's own edges are its last filled and first empty levels, wherever in the film they lie. The crystal's edges are those of the bulk, placed by the mean potential at the middle layers' cations, so they leave out surface states and confinement.", "the_film's_own_edges": {"r²SCAN+rVV10": {"top": {"ionisation_energy": 8.11, "electron_affinity": 4.4}, "bottom": {"ionisation_energy": 8.12, "electron_affinity": 4.42}, "gap": 3.71}, "one-shot HSE06": {"top": {"ionisation_energy": 8.85, "electron_affinity": 3.96}, "bottom": {"ionisation_energy": 8.86, "electron_affinity": 3.98}, "gap": 4.88}, "HSE06": {"top": {"ionisation_energy": 8.86, "electron_affinity": 4.07}, "bottom": {"ionisation_energy": 8.87, "electron_affinity": 4.08}, "gap": 4.79}}, "the_crystal's_edges": {"r²SCAN+rVV10": {"top": {"ionisation_energy": 8.13, "electron_affinity": 3.86}, "bottom": {"ionisation_energy": 8.14, "electron_affinity": 3.88}, "gap": 4.27}, "one-shot HSE06": {"top": {"ionisation_energy": 8.86, "electron_affinity": 3.42}, "bottom": {"ionisation_energy": 8.88, "electron_affinity": 3.43}, "gap": 5.45}, "HSE06": {"top": {"ionisation_energy": 8.88, "electron_affinity": 3.53}, "bottom": {"ionisation_energy": 8.89, "electron_affinity": 3.54}, "gap": 5.35}}}, "r²SCAN+rVV10_structure": {"about": "Coordinations are Hoppe's effective ones, with their weighted bond lengths. An anion's charge is Bader's, with its hydrogens'. A face's anions are those down to 1.2 Å under its outer layer of cations.", "space_group_within_0.05_A": "P1", "its_cut_leaves_two_like_faces": true, "the_crystal": {"coordination": 6.7, "bond_A": 2.134, "bader_charge_e": 2.66, "anions": ["4 O on 3 cations at 2.09 Å, -1.31 e", "4 O on 4 cations at 2.20 Å, -1.36 e"]}, "layers_of_cations_from_the_top": {"coordination": [5.3, 6.5, 6.6, 6.5, 5.2], "bond_A": [2.087, 2.134, 2.13, 2.134, 2.082], "bader_charge_e": [2.62, 2.65, 2.66, 2.65, 2.61]}, "spacings_between_them_A": [2.391, 2.627, 2.628, 2.389], "their_changes_from_the_crystal's_percent": [-8.2, 0.9, 0.9, -8.3], "each_face's_anions_and_any_foreign_ones_inside": {"top": ["2 O on 2 cations at 1.98 Å, -1.24 e", "2 O on 4 cations at 2.22 Å, -1.37 e"], "bottom": ["2 O on 2 cations at 1.98 Å, -1.24 e", "2 O on 4 cations at 2.22 Å, -1.37 e"]}, "cell_A": [[5.107, 0.0, 0.0], [0.842, 5.201, 0.0], [0.0, 0.0, 26.1]], "fractional_positions": {"O": "0.5068 0.0036 0.7327; 0.9969 0.5099 0.7322; 0.0025 0.0014 0.6624; 0.5007 0.5120 0.6603; 0.4901 0.0115 0.6331; 0.0067 0.4911 0.6317; 0.8943 0.8907 0.5667; 0.4617 0.4807 0.5557; 0.3705 0.9549 0.5380; 0.9369 0.3644 0.5349; 0.0565 0.6378 0.4637; 0.6361 0.0506 0.4633; 0.5360 0.5286 0.4444; 0.1145 0.1041 0.4321; 0.9932 0.5096 0.3678; 0.5176 0.9794 0.3675; 0.4975 0.4912 0.3396; 0.0041 0.9885 0.3371; 0.9976 0.4869 0.2675; 0.5026 0.9904 0.2673", "Zr": "0.2528 0.2574 0.6934; 0.7592 0.2507 0.5997; 0.2810 0.2802 0.4922; 0.7527 0.2335 0.3992; 0.2522 0.2403 0.3067", "Hf": "0.7499 0.7563 0.6909; 0.2502 0.7658 0.6014; 0.7180 0.7225 0.5076; 0.2419 0.7465 0.3992; 0.7502 0.7388 0.3087"}}, "run_times": ["a crystal's r²SCAN+rVV10 relaxation in VASP, with steps from PET-MAD, 5 runs (12 to 24 atoms): 246 to 776 s each on 16 vCPUs (AMD EPYC, Intel Xeon).", "a search of the faces with the learned potential PET-MAD, 2 runs (30 atoms): 269 to 579 s each on 16 vCPUs (AMD EPYC, Intel Xeon).", "a film's r²SCAN+rVV10 relaxation in VASP, with steps from PET-MAD, 7 runs (30 atoms): 426 to 1,652 s each on 16 vCPUs (AMD EPYC, Intel Xeon).", "relaxations with the learned potential PET-MAD, 2 runs (30 atoms): 41 to 52 s each on 8 vCPUs (AMD EPYC).", "a film's single points in VASP, in r²SCAN+rVV10, r²SCAN, PBEsol and the LDA, with Bader's charges by critic2 (30 atoms): 449 s on 16 vCPUs (Intel Xeon).", "a film's one-shot HSE06 single point in VASP, after one in r²SCAN+rVV10 (30 atoms): 269 s on 16 vCPUs (Intel Xeon).", "a film's HSE06 single point in VASP, after one in r²SCAN+rVV10 (30 atoms): 1,632 s on 16 vCPUs (Intel Xeon).", "a crystal's single points in VASP, in r²SCAN+rVV10, r²SCAN, PBEsol and the LDA, with Bader's charges by critic2 (12 atoms): 145 s on 8 vCPUs (Intel Xeon).", "a crystal's one-shot HSE06 single point in VASP, after one in r²SCAN+rVV10, 2 runs (12 atoms): 94 to 210 s each on 8 vCPUs (AMD EPYC, Intel Xeon).", "a crystal's HSE06 single point in VASP, after one in r²SCAN+rVV10 (12 atoms): 1,157 s on 16 vCPUs (AMD EPYC).", "a crystal's single points in VASP, in r²SCAN+rVV10, r²SCAN, PBEsol and the LDA, with Bader's charges by critic2 (12 atoms): 322 s on 16 vCPUs (AMD EPYC).", "a crystal's HSE06 single point in VASP, after one in r²SCAN+rVV10 (12 atoms): 929 s on 32 vCPUs (AMD EPYC)."]}